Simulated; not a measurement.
{"property": "core-level binding energies and their shifts (XPS)", "surface": "bare AlN(10-10)", "species": "C2H4 (ethylene), adsorbed whole. 1 of its C is bonded to 1 Al of the surface; 1 of its C is bonded to 1 N of the surface.", "structure_from": "r²SCAN+rVV10 in our DFT code relaxed it, after a search with a learned potential. It's the lowest structure found in which the adsorbate stays whole, and its reactions, which may lead lower, weren't searched for. In that functional it lies at -1.70 eV from the clean slab and the free adsorbate.", "series": ["Core levels after adsorption of C2H4 on the bare nonpolar faces of hexagonal semiconductors, changing the compound"], "slab": "The slab was cut from the bulk crystal, with 4 bilayers and a bare, relaxed back. The lowest 2 are held. Here its cell has 48 Al, 48 N, 2 C and 4 H in all, on 0.93 nm², which makes 1.08 of the added species per nm².", "definition": "A binding energy is the energy that takes one electron out of that atom's core shell, with the other electrons relaxed and the nuclei held, as in the main line of an X-ray photoelectron spectrum (XPS). It counts from the clean face's vacuum level, with the substrate's own lines held where they are on the clean face, as spectra are aligned in practice. A measured spectrum counts from the sample's Fermi level, and so lies several eV lower, so it's the distances between the lines here, the substrate's included, that compare with one. A shift is this line less the other, so that a positive one is a higher binding energy. Its initial-state part is the change in the depth of the shell's Kohn–Sham level without a hole, and its final-state part is the rest, which is negative where the hole is better screened. Satellites, multiplets and vibrations are left out.", "method": "Plane-wave PAW DFT in VASP 6.6.1, in r²SCAN, HSE06 and PBEsol, all on that one structure, with a cutoff of 450 eV, real-space projectors, Gaussian smearing of 0.05 eV, the Γ point, and the Coulomb kernel cut off across the vacuum. The PAW files are Al_GW, N_GW, C and H. Each energy is the difference of two self-consistent total energies, with and without the hole (ΔSCF). The hole is spherical and has no spin, and the rest of the core is frozen. The runs have no spin. The electron leaves the slab. Our own classical correction turns the thin slab, with a hole in every cell, into a thick solid with one hole. It treats the hole as a charge in a layered dielectric (after Komsa and Pasquarello, Phys. Rev. Lett. 110, 095505, 2013), whose permittivity is the slab's own answer to a field in r²SCAN. With a hole the bands' fillings are held, with few or no empty bands, so VASP's warnings of too few bands and of their order are expected. The energy is minimised until a step gains under 3 meV, or for at most 16 steps (twice, if those still gain over 30), in PBEsol from the ground state's orbitals, and then in each other functional from the last one's. That aims at the state which grows out of the ground state, though where the hole pulls an empty level down, electrons can drift into it. Charges are Bader's, from critic2, and count the hole's own. They're only a rough guide to a shift, since a hole makes its atom's basin swell, and the border between two atoms of one element moves easily. So a species' gain of Bader electrons overstates what the hole draws from the slab, most of all where its atom is bonded to the surface. A bond here is a distance within about 0.4 Å of the sum of two covalent radii.", "scale": "The calculation gives only differences, so each functional is made to match one measured line of each element, which no shift depends on: C 1s at 290.84 eV in CH4 gas (as given by Wang and Chong, 2025); Al 2p3/2 at 72.7 eV from the Fermi level in aluminium (as given by Preobrajenski et al., 2021), with HSE06 made to match r²SCAN on AlCl3 gas instead; N 1s at 405.52 eV in NH3 gas (as given by Jana and Herbert, 2023). ", "known_errors": "Our lab check was on OH, water and small molecules on oxides, half of them on TiO₂. r²SCAN missed 14 measured shifts between two lines of one element in one sample by 0.30 eV on average, or 11% of their mean size (HSE06 by 0.31 eV and PBEsol by 0.29 eV), and by 1.1 at most, and had the right sign in 14 of the 14 of 0.2 eV or more. It missed 4 distances between lines of unlike elements by 0.34 eV on average, or 0.16% (HSE06 by 0.26 eV and PBEsol by 0.53 eV), and by 0.5 at most. That met our own marks. It had no case like this one, with such a species on this sort of substrate, so these values' errors may be larger. The scale of Al is set in a metallic crystal, and carries over to other materials less well. On such scales r²SCAN's binding energies of gases were off from measurements by -0.1 to +0.1 eV for Sn, -1.2 to -0.3 eV for Ti, -1.1 to -0.3 eV for Cr, +0.3 to +0.4 eV for Fe and +0.2 to +0.9 eV for Co (at most 0.3%), and no other element was tested. A distance between such a line and another element's has that error too, and shifts between like compounds should be surer. On the molecules by which we chose the PAW files, r²SCAN's shifts differed on average from those of all-electron PySCF, whose whole core relaxes, by 0.05 eV for C (1%; 10 molecules; 0.03 eV in the final-state part alone), 0.15 eV for Al (6%; 6 molecules; 0.09 eV in the final-state part alone) and 0.04 eV for N (1%; 8 molecules; 0.02 eV in the final-state part alone). In tests on a few insulators and semiconductors, a line moved by 0.03 eV on average and 0.16 at most with the holes twice as far apart, at the same coverage (21 holes, in PBEsol); by 0.03 eV on average and 0.10 at most with a thicker slab (9 holes, in PBEsol); by 0.01 eV on average and 0.08 at most with a finer k-mesh (15 holes, in PBEsol); by 0.03 eV on average and 0.13 at most with a cutoff of 600 eV and exact projectors (9 holes, in r²SCAN). Between our thin slabs of one compound, the distance of the substrate's own lines from each other varies by up to about 0.4 eV (0.7 in SrTiO₃). No shift of a surface species from a free molecule was checked against measurements, and such a one also has the error of the face's vacuum level. The lines are for this coverage, and include the field of the species in the other cells. In three PBEsol tests outside metals, a quarter of the coverage moved a line by 0.14 to 0.37 eV, or 14 to 27% of the species' change to the vacuum level. A line also depends on its structure: bonds 0.02 Å shorter moved one molecule's Hf 4f by 0.22 eV.", "substrate": {"about": "Its own lines are of a hole on one atom near the clean slab's middle, which is only 4 Å under its outermost atoms, moved by their initial-state shifts to the mean of that element's atoms there.", "binding_energy_eV": {"Al 2p3/2": {"r²SCAN": 77.53, "HSE06": 77.4, "PBEsol": 77.48}, "N 1s": {"r²SCAN": 401.11, "HSE06": 401.12, "PBEsol": 401.35}}, "electronic_permittivity_in_the_slab's_middle_in_r²SCAN": 4.3, "change_of_the_vacuum_level_from_the_clean_face's_in_r²SCAN_eV": 0.1}, "lines": [{"line": "C 1s", "atom": "C1", "which_is": "C in C2H4, bonded to 2 H and C, and to N of the surface", "atoms_like_it_with_itself": 1, "bond_lengths_ang": {"H": [1.1, 1.1], "C": [1.55], "surface N": [1.52]}, "height_over_the_clean_face's_outermost_heavy_atom_ang": 1.5, "binding_energy_eV": {"r²SCAN": 290.05, "HSE06": 290.06, "PBEsol": 290.12}, "shifts": [{"from": "free C2H4's C bonded to 2 H and C", "eV": {"r²SCAN": -0.78, "HSE06": -0.79, "PBEsol": -0.81}, "initial-state_part_in_r²SCAN_eV": 0.93, "final-state_part_in_r²SCAN_eV": -1.71}], "in_r²SCAN": {"bader_charge_without_and_with_the_hole_e": [0.22, -0.76], "species'_gain_of_bader_electrons_with_the_hole": 0.62, "correction_for_the_hole's_images_already_included_eV": 3.54}}, {"line": "C 1s", "atom": "C2", "which_is": "C in C2H4, bonded to 2 H and C, and to Al of the surface", "atoms_like_it_with_itself": 1, "bond_lengths_ang": {"H": [1.09, 1.09], "C": [1.55], "surface Al": [1.97]}, "height_over_the_clean_face's_outermost_heavy_atom_ang": 2.0, "binding_energy_eV": {"r²SCAN": 287.89, "HSE06": 287.9, "PBEsol": 288.06}, "shifts": [{"from": "free C2H4's C bonded to 2 H and C", "eV": {"r²SCAN": -2.95, "HSE06": -2.95, "PBEsol": -2.87}, "initial-state_part_in_r²SCAN_eV": -1.11, "final-state_part_in_r²SCAN_eV": -1.84}], "in_r²SCAN": {"bader_charge_without_and_with_the_hole_e": [-0.63, -1.29], "species'_gain_of_bader_electrons_with_the_hole": 0.3, "correction_for_the_hole's_images_already_included_eV": 3.63}}, {"line": "Al 2p3/2", "atom": "Al3", "which_is": "surface Al bonded to 3 N, and to C of the species", "atoms_like_it_with_itself": 1, "bond_lengths_ang": {"N": [1.88, 1.88, 1.94], "species C": [1.97]}, "height_over_the_clean_face's_outermost_heavy_atom_ang": 0.1, "binding_energy_eV": {"r²SCAN": 77.6, "HSE06": 77.49, "PBEsol": 77.55}, "shifts": [{"from": "the substrate's own line", "eV": {"r²SCAN": 0.07, "HSE06": 0.09, "PBEsol": 0.07}, "initial-state_part_in_r²SCAN_eV": -0.08, "final-state_part_in_r²SCAN_eV": 0.15}], "in_r²SCAN": {"bader_charge_without_and_with_the_hole_e": [2.36, 2.54], "correction_for_the_hole's_images_already_included_eV": 3.34}}, {"line": "N 1s", "atom": "N4", "which_is": "surface N bonded to 3 Al, and to C of the species", "atoms_like_it_with_itself": 1, "bond_lengths_ang": {"Al": [1.86, 1.86, 1.94], "species C": [1.52]}, "height_over_the_clean_face's_outermost_heavy_atom_ang": 0.0, "binding_energy_eV": {"r²SCAN": 401.55, "HSE06": 401.6, "PBEsol": 401.81}, "shifts": [{"from": "the substrate's own line", "eV": {"r²SCAN": 0.44, "HSE06": 0.47, "PBEsol": 0.46}, "initial-state_part_in_r²SCAN_eV": 0.03, "final-state_part_in_r²SCAN_eV": 0.41}], "in_r²SCAN": {"bader_charge_without_and_with_the_hole_e": [-1.95, -1.54], "correction_for_the_hole's_images_already_included_eV": 3.34}}], "agreement_of_the_functionals": {"shifts_whose_sign_they_agree_on": 3, "shifts_whose_sign_they_disagree_on": 0, "other_shifts_within_0.1_eV_of_zero_in_one_or_more": 1, "their_mean_span": "0.04 eV, or 4% of the shifts' mean size"}, "clean_face's_top_atoms'_binding_energies_in_r²SCAN_eV": ["N bonded to 3 Al, 0.0 Å deep: 400.17", "Al bonded to 3 N, 0.2 Å deep: 78.31", "Al bonded to 4 N, 0.8 Å deep: 77.14", "N bonded to 4 Al, 0.8 Å deep: 401.69"], "structure": {"about": "In Å, with z along the outward normal. The atoms with lines are numbered, and the rest of the species and the slab's nearest atoms follow.", "cell_ang": [[10.556, 0.0, 0.0], [-4.685, 8.773, 0.0], [0.0, 0.0, 22.0]], "atoms": ["C1 0.00 0.00 0.00", "C2 0.69 -1.31 0.46", "Al3 0.92 -1.73 -1.45", "N4 0.01 -0.02 -1.52", "H 0.04 -1.94 1.06", "H 1.59 -1.11 1.06", "H -1.03 0.05 0.36", "H 0.53 0.89 0.36", "Al -1.65 -0.26 -2.33", "Al 1.14 1.23 -2.33", "N -0.17 -2.95 -2.37", "N 2.55 -1.50 -2.37", "N -2.71 -1.50 -1.52", "N 2.75 1.42 -1.52", "Al 0.70 -4.63 -2.29", "Al 3.46 -3.16 -2.29", "N 2.17 -7.35 -2.36", "N 4.90 -5.89 -2.36", "N 2.35 -4.41 -1.54", "N -1.35 -0.74 -4.16", "N 1.37 0.71 -4.16", "Al -1.87 -3.04 -1.72", "Al 3.57 -0.14 -1.72", "Al -0.45 -2.42 -4.18", "Al 2.26 -0.97 -4.18", "Al 3.17 -5.94 -1.75", "Al -0.27 0.50 -5.04"]}, "run_times": ["the ground state of a slab in VASP, in PBEsol and then r²SCAN and then HSE06, with its answer to a field (102 atoms): 600 s on 16 vCPUs (AMD EPYC).", "a core hole of a slab in VASP, in PBEsol and then r²SCAN and then HSE06, 4 runs (102 atoms): 196 to 376 s each on 16 vCPUs (AMD EPYC, Intel Xeon)."]}